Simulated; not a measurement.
{"formula": "FrMo(SO4)2", "space_group": "P-3", "property": "magnetic ground state among collinear orders", "method": {"name": "r²SCAN+U (U = 2.7 eV on Mo)", "program": "dft", "known_error": "On oxides and halides with a U in our tests, it told rightly whether a magnet has a net moment or is an antiferromagnet in 158 of 184, missed measured ordered moments by 0.3 μB on average, and gave an order to 10 of 11 that really have none."}, "notes": ["The moments are spins alone, and a site's is that within a sphere whose radius is about 0.4 of its atom's shortest bond. That holds only a third to three quarters of a 4d or 5d ion's spin.", "The values with spin–orbit coupling rest on a further run, with no atom moved and the spins started along c. All the others leave it out.", "Nearly all the compounds of Fr from which the hull is built are copies of like elements' compounds, so a missing competing phase is likelier than usual.", "The gap in r²SCAN+U may be too narrow, but a U on Mo or W can also open a gap in a crystal that is really a metal."], "caution": "Some of these results are doubtful; see the notes after them.", "structure": {"cell": {"a": 4.984, "c": 9.153}, "sites": [["Fr", "1a", 0, 0, 0], ["Mo", "1b", 0, 0, 0.5], ["S", "2d", "1/3", "2/3", 0.3071], ["O", "2d", "1/3", "2/3", 0.1484], ["O", "6g", 0.0697, 0.3707, 0.3617]], "relaxed_in": "r²SCAN+U (U = 2.7 eV on Mo)", "starting_structure": "a guess, made by putting other elements into another crystal's structure, with its cell estimated from like compounds, by learned potentials and a fit to DFT's volumes"}, "values": {"magnetic_order": "ferromagnetic", "kind_of_order_is_decided_in_this_method": false, "net_moment_μB_per_formula_unit": 3.0, "magnetisation_T": 0.18, "site_moments_μB": {"Mo": 1.81}, "with_spin_orbit": {"sizes_of_spin_moments_μB": {"Mo": 1.8}, "net_spin_moment_μB_per_formula_unit": 3.0}, "without_it_on_the_same_k_points": {"sizes_of_spin_moments_μB": {"Mo": 1.81}, "net_spin_moment_μB_per_formula_unit": 3.0}, "list_of_orders": [{"order": "spins opposed in none of the Mo–Mo pairs at 4.98 Å and all at 9.15 Å", "energy_meV_per_magnetic_atom": 0.0}, {"order": "parallel spins", "energy_meV_per_magnetic_atom": 0}, {"order": "spins opposed in 2/3 of the Mo–Mo pairs at 4.98 Å and all at 9.15 Å", "energy_meV_per_magnetic_atom": 1.3}, {"order": "spins opposed in 2/3 of the Mo–Mo pairs at 4.98 Å and half at 9.15 Å", "energy_meV_per_magnetic_atom": 1.3}]}, "ground_state": {"method": "r²SCAN+U", "program": "dft", "energy_above_hull_meV_per_atom": 0}, "notes_on_the_results": {"notes": ["By their coarse meshes of k-points, the list's energies can be several meV off.", "The magnetic order is undecided, since the lowest states are too close to rank with confidence. One of them has opposed spins and no net moment, and the values are for another.", "This is the lowest state found from six collinear starts. The list's distances and energies, per Mo, are from rougher runs with fewer k-points, on the structure relaxed from parallel spins. With the full k-points, and relaxed only where that promised a gain, the best other state lies within 0.1 meV per Mo of it. In the rougher runs, an opposed order at +1.4 meV per Mo has a gap in r²SCAN+U that is 0.06 eV narrower than parallel spins'. The list leaves out further states, from +1.4 up."]}}